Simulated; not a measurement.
{"formula": "Ag2CdSiS4", "space_group": "Pmn2_1", "property": "point defect", "of": {"defect": "P on Si's site"}, "method": {"name": "HSE06 supercell at one k-point, with the atoms held where r²SCAN left them after a search in PBEsol, and corrected for its size", "program": "VASP 6.6.1, with our DFT code for the band gap and the permittivities, and pydefect 0.10.1 for the correction", "known_error": "Twenty donors' levels were 0.13 eV from measured ones on average, but the eight deeper than 0.1 eV were 0.3 off and the worst 1.2."}, "notes": ["Charges from +1 to −1 were calculated, in a supercell of 48 atoms whose images lie 9.7 Å apart. There, at one mean-value k-point, away from Γ, VASP relaxed ten defect structures with PBEsol, and then, with r²SCAN, the best at each charge that the defect held. A relaxation stops, often at its first step in the second functional, once it is predicted to gain under 4 meV more in the first or 8 meV in the second, and that gain is counted. One that runs out of steps may have up to 50 meV left. The size correction (after Kumagai and Oba) uses a static permittivity of 8.1 to 9.3 by axis.", "Only the nearest neighbours are listed, so longer bonds may be left out.", "The remaining notes are on the crystal's structure and ground state.", "r²SCAN puts Cu's and Ag's filled d levels too high, so such a compound's gap is typically 0.6 to 1.1 eV too narrow, and can close."], "caution": "Some of these results are doubtful; see the notes after them.", "values": {"host_band_gap_eV": 2.2, "stable_charges": null, "transition_levels": [{"charges": "+1/-1", "above_valence_band_eV": null, "below_conduction_band_eV": null}]}, "structure": {"cell": {"a": 7.649, "b": 7.043, "c": 6.607}, "sites": [["Ag", "4b", 0.2397, 0.1732, 0], ["Cd", "2a", 0, 0.3631, 0.4813], ["Si", "2a", 0, 0.6766, 0.9833], ["S", "2a", 0, 0.3945, 0.8677], ["S", "2a", 0, 0.6814, 0.3056], ["S", "4b", 0.2263, 0.828, 0.8799]], "relaxed_in": "r²SCAN", "starting_structure": "a calculated one from the Materials Cloud three-dimensional crystals database, as copied in the data set Massive Atomic Diversity"}, "ground_state": {"method": "r²SCAN", "program": "our DFT code", "energy_above_hull_meV_per_atom": 0, "magnetic_order": "none"}, "notes_on_the_results": {"notes": ["VASP then ran HSE06 on two of the defect's structures and on the perfect cell, with the atoms held. Those are the states that were stable in r²SCAN or might become so, and the hybrid hasn't tested any other charge. The valence-band top is the perfect cell's highest level, moved by r²SCAN's step from its k-point to the true top, and the gap of 2.2 eV is HSE06's by our DFT code.", "As the Fermi level rises through the gap, the defect's charge seems to go from +1 to −1. (+1/−1) isn't settled: at a charge of 0, the search for a trapped electron found only one that has at most a quarter of its orbital on any one atom, and whose depth this method can't give. Such a carrier can still be a small polaron that one atom shares with its neighbours. By r²SCAN or r²SCAN+rVV10, with the self-interaction taken out, most that we examined had over two thirds of their orbital on seven atoms. Whatever that state's energy, the charges +1 and −1 cross 1.89 eV above the valence-band top and 0.32 eV below the conduction-band bottom, so the donor level is at least that deep. The charge of −1 may not be stable at all, since the state at a charge of 0 may lie lower.", "Counting from the valence-band top, the study from r²SCAN's energies, in the same gap, has (+1/−1) unsettled at 1.77 eV.", "At a charge of +1, it has 4 S at 2.06 to 2.09 Å, where Si had 4 S at 2.14 Å. At a charge of −1, it has 3 S at 2.14 Å, where Si had 4 S at 2.14 Å, and lies 1.4 Å off the site."]}, "run_times": {"this_property": ["Our DFT code, r²SCAN single point (16 atoms, 36 k-points): 16 s on 4 vCPUs (AMD EPYC).", "Our DFT code, HSE06 single point (16 atoms, 36 k-points): 73 s on 16 vCPUs (AMD EPYC).", "Our DFT code, r²SCAN single point with band energies (16 atoms, 54 k-points, bands at 4 k-points): 20 s on 4 vCPUs (AMD EPYC).", "Our DFT code, r²SCAN DFPT Γ-point phonons, permittivity and Born charges with their ground state (16 atoms, 48 k-points, further k-points of its own for the field's response): 98 s on 16 vCPUs (AMD EPYC).", "pydefect, finite-size charge corrections, 19 runs: 2 to 3 s each on 4 vCPUs, summing to 40 s.", "Its runs, timed or not, include those on the perfect crystal, and the semilocal search for the defect's structures."]}}